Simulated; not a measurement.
{"reaction": "Mo(cod)(CO)4 → Mo(cod)(CO)3 + CO", "what": "Loss of CO from tetracarbonyl(1,5-cyclooctadiene)molybdenum as a neutral molecule, in the gas", "ligands": {"cod": "1,5-cyclooctadiene", "CO": "carbonyl"}, "about": "Each species is calculated as one uncharged molecule in vacuum, in its lowest form found, whatever its form in a real solid, liquid or vapour. Molecules are chosen to fill series, and some have never been made.", "series": ["Loss of CO from Mo(CO)4Z (Z neutral) as a neutral molecule, in the gas"], "method": {"program": "The DFT code, in Gaussian basis sets, with all electrons and scalar relativity (X2C).", "structures": "Shapes, conformers and spins were searched with the learned potential OrbMol-v2. The lowest few of each spin were then relaxed in PBE0-D3(BJ), which also gave the harmonic vibrations. That used x2c-TZVPPall on C and H, and the energies' basis on other atoms.", "energies": "Single points on those structures, each with a search for lower electronic states, in x2c-TZVPPall (quadruple zeta from K on) with added diffuse functions, and with no counterpoise correction. Open shells are unrestricted, and so is a singlet where that lowers it. Each species has the spin that is lowest in ωB97M-V, which is the main method. ωB97M(2) is a double hybrid. Its second-order term can fail badly for a partly filled d shell, above all in the first row.", "CCSD(T)": "On restricted Hartree–Fock orbitals, in x2c-TZVPPall, plus MP2's change on going to x2c-QZVPPall with added diffuse functions. Hf to Hg instead have cc-pwCVTZ-PP and cc-pwCVQZ-PP, with core potentials. The valence is correlated, with any shells just under it, and the rest is frozen. It isn't extrapolated to a complete basis.", "thermal_terms": "An ideal gas at 1 bar, of rigid rotors with PBE0-D3(BJ)'s unscaled harmonic vibrations. The entropy of modes under about 100 cm⁻¹ is damped by Grimme's formula. Only one conformer counts, so entropies and free energies of floppy molecules are rough. All the methods share these terms, and the spin–orbit shift.", "charges_and_bond_orders": "Intrinsic charges and spin populations come from the DFT code's own form of intrinsic atomic orbitals, and bond orders are Wiberg–Mayer indices in similar orbitals.", "spin_orbit_coupling": "Its shift is that of self-consistent two-component PBE0, in a triple-zeta basis with spin–orbit core potentials on heavy atoms. A light degenerate radical has its first-order lowering instead, and a free F, Cl or Br atom has its hydride's shift plus that lowering (an atom's from the DFT code's built-in PBE atom)."}, "check_against_measurements": "On 25 measured binding enthalpies of neutral ligands (mostly CO on transition metals, and amines and ethers on group 13), ωB97M-V is off by a mean of 13 kJ/mol (12%), and misses the marks that were set beforehand. Its changes between like molecules are 52% off, and 23 of the 27 clear ones have the right sign. The other methods' mean errors are PBE0-D3(BJ) 14% (a miss), r²SCAN-D4 17% (a miss), ωB97M(2) 27% (a miss), CCSD(T) 9.9% on 18. CCSD(T)'s leaves out 2 cases with a free Cu atom or opposed spins, withheld by a rule made after this check showed that such values can be far off.", "check_of_the_search": "Of 139 random reactions that were searched again, with 2.5 times the effort and other random starts, 0 of 263 species and 2 of 32 saddles came out over 4 kJ/mol lower. The largest fall in a barrier was 41 kJ/mol (13%). The reaction enthalpies moved by a mean of 0.1 kJ/mol (0.04%). That leaves out 1 whose repeat hadn't ended.", "products_less_reactants": {"enthalpy_at_298_K_kJ_per_mol": {"ωB97M-V": 149.5, "PBE0-D3(BJ)": 161.0, "r²SCAN-D4": 159.3, "ωB97M(2)": 159.3, "CCSD(T)": 150.9}, "agreement": "The 5 values agree on its sign. They span 11 kJ/mol, or 8% of ωB97M-V's.", "its_parts_kJ_per_mol": {"ωB97M-V electronic energy": 157.5, "spin–orbit shift": -0.1, "PBE0-D3(BJ) zero-point energy": -10.7, "heating to 298 K": 2.9}, "PBE0-D3(BJ)_entropy_at_298_K_J_per_mol_K": 164, "ωB97M-V_Gibbs_energy_at_1_bar_kJ_per_mol": {"298 K": 100, "500 K": 66, "700 K": 33}, "D3(BJ)_dispersion's_part_of_PBE0's_value_kJ_per_mol": 14.2}, "the_broken_bond_in_PBE0-D3(BJ)": {"ligand": "CO", "distances_Å": {"Mo–C": 2.032}, "bond_order": 0.8, "relaxed_force_constant_N_per_m": 221, "ligand's_intrinsic_charge_e": -0.07, "ligand's_Bader_charge_e": -0.26, "electronic_energy_to_part_the_unrelaxed_fragments_kJ_per_mol": 191, "their_relaxation_afterwards_kJ_per_mol": {"the rest": -20, "the ligand": -2}}, "ceilings_on_the_rate": {"method": "A rough ceiling, as no path was searched: the equilibrium constant, times the rate at which the two products would rejoin if every collision of hard spheres 5 Å across did so, and at most kT/h. A barrier to rejoining, a change of spin or the need to line up makes the real rate lower, perhaps by powers of ten. It's the forward rate alone, in the high-pressure limit, so a small molecule at a reactor's pressure can be far slower, and a surface far faster. The rates aren't checked against measurements, and an error of 10 kJ/mol changes one 8-fold at 300 °C. The methods share their entropies, whose error can be tenfold too, and isn't in the spread.", "200 °C": {"log10_of_the_rate_per_s": {"ωB97M-V": 2.1, "PBE0-D3(BJ)": 0.8, "r²SCAN-D4": 1.0, "ωB97M(2)": 1.0, "CCSD(T)": 1.9}, "spread_across_methods_in_powers_of_ten": 1.3, "in_ωB97M-V": {"set_by": "the products' parting", "ΔH_kJ_per_mol": 149, "log10_of_the_prefactor_of_exp(−ΔH/RT)_per_s": 18.5}}, "300 °C": {"log10_of_the_rate_per_s": {"ωB97M-V": 4.9, "PBE0-D3(BJ)": 3.9, "r²SCAN-D4": 4.0, "ωB97M(2)": 4.0, "CCSD(T)": 4.8}, "spread_across_methods_in_powers_of_ten": 1.0, "in_ωB97M-V": {"set_by": "the products' parting", "ΔH_kJ_per_mol": 148, "log10_of_the_prefactor_of_exp(−ΔH/RT)_per_s": 18.4}}, "400 °C": {"log10_of_the_rate_per_s": {"ωB97M-V": 6.9, "PBE0-D3(BJ)": 6.0, "r²SCAN-D4": 6.2, "ωB97M(2)": 6.2, "CCSD(T)": 6.8}, "spread_across_methods_in_powers_of_ten": 0.9, "in_ωB97M-V": {"set_by": "the products' parting", "ΔH_kJ_per_mol": 147, "log10_of_the_prefactor_of_exp(−ΔH/RT)_per_s": 18.3}}}, "species": [{"species": "Mo(cod)(CO)4", "name": "tetracarbonyl(1,5-cyclooctadiene)molybdenum", "formula": "C12H12MoO4", "spin": "singlet", "spins_tried": ["singlet", "triplet", "quintet"], "starts_relaxed": {"by the learned potential": 36, "by DFT, until clearly higher": 4}, "in_PBE0-D3(BJ)": {"bonds_to_the_centre": [{"ligand": "cod", "count": 1, "binds": "by 4 of its 4 possible donor atoms", "distances_Å": {"Mo–C": [2.426, 2.426, 2.438, 2.438]}, "sum_of_those_bonds'_orders": 1.05, "ligand's_intrinsic_charge_e": -0.04}, {"ligand": "CO", "count": 2, "distances_Å": {"Mo–C": 2.032}, "bond_order": 0.8, "relaxed_force_constant_N_per_m": 221, "ligand's_intrinsic_charge_e": -0.07}, {"ligand": "CO", "count": 2, "distances_Å": {"Mo–C": 1.975}, "bond_order": 1.05, "relaxed_force_constant_N_per_m": 266, "ligand's_intrinsic_charge_e": -0.08}], "angles_degrees": {"C–Mo–C": [85, 86, 92, 168], "C–Mo–cod": [96, 134]}, "centre's_charge_e": {"intrinsic": 0.34, "Bader": 1.27}, "dipole_moment_D": 5.45, "highest_filled_level_eV": -6.0, "orbital_gap_eV": 4.93, "zero_point_energy_kJ_per_mol": 570.2, "entropy_at_298_K_J_per_mol_K": 540, "strongest_harmonic_infrared_bands_[cm⁻¹,km/mol]": [[601, 99], [656, 73], [2025, 1304], [2055, 2305], [2138, 634]], "atoms_Å": "Mo 0.000 0.000 0.000; C -0.869 -2.235 2.319; C -0.963 -0.861 2.996; C -1.234 0.291 2.069; C -2.174 0.282 1.066; C -3.113 -0.877 0.819; C -2.618 -1.939 -0.173; C -1.128 -2.138 -0.207; C -0.328 -2.239 0.907; H -0.231 -2.876 2.930; H -1.849 -2.715 2.311; H -0.031 -0.659 3.525; H -1.743 -0.889 3.768; H -0.874 1.257 2.408; H -2.482 1.244 0.672; H -4.059 -0.478 0.451; H -3.342 -1.342 1.780; H -3.101 -2.899 0.052; H -2.948 -1.671 -1.177; H -0.729 -2.510 -1.144; H 0.655 -2.672 0.768; C -1.189 0.310 -1.618; O -1.801 0.524 -2.557; C 1.407 -0.485 -1.299; O 2.220 -0.778 -2.053; C 1.484 -0.082 1.386; O 2.361 -0.089 2.116; C 0.429 1.922 -0.147; O 0.669 3.041 -0.224"}}, {"species": "Mo(cod)(CO)3", "name": "tricarbonyl(1,5-cyclooctadiene)molybdenum", "formula": "C11H12MoO3", "spin": "singlet", "spins_tried": ["singlet", "triplet", "quintet"], "starts_relaxed": {"by the learned potential": 38, "by DFT, until clearly higher": 7}, "in_PBE0-D3(BJ)": {"bonds_to_the_centre": [{"ligand": "cod", "count": 1, "binds": "by 4 of its 4 possible donor atoms", "distances_Å": {"Mo–C": [2.367, 2.39, 2.443, 2.458]}, "sum_of_those_bonds'_orders": 1.07, "ligand's_intrinsic_charge_e": -0.05}, {"ligand": "CO", "count": 2, "distances_Å": {"Mo–C": 1.968}, "bond_order": 1.1, "relaxed_force_constant_N_per_m": 253, "ligand's_intrinsic_charge_e": -0.11}, {"ligand": "CO", "count": 1, "distances_Å": {"Mo–C": 1.914}, "bond_order": 1.26, "relaxed_force_constant_N_per_m": 339, "ligand's_intrinsic_charge_e": -0.09}], "angles_degrees": {"C–Mo–C": [86, 87, 89], "C–Mo–cod": [97, 135, 136]}, "centre's_charge_e": {"intrinsic": 0.36, "Bader": 1.21}, "dipole_moment_D": 6.44, "highest_filled_level_eV": -5.77, "orbital_gap_eV": 3.35, "zero_point_energy_kJ_per_mol": 546.0, "entropy_at_298_K_J_per_mol_K": 507, "strongest_harmonic_infrared_bands_[cm⁻¹,km/mol]": [[453, 33], [1597, 52], [1999, 2206], [2080, 1290], [3077, 59]], "atoms_Å": "Mo 0.000 0.000 0.000; C -0.577 2.443 1.766; C 0.671 2.978 1.056; C 1.175 2.081 -0.048; C 2.160 1.138 0.090; C 2.851 0.779 1.371; C 1.946 0.732 2.612; C 0.546 0.213 2.387; C -0.554 0.974 2.086; H -0.758 3.020 2.682; H -1.453 2.637 1.137; H 1.468 3.165 1.775; H 0.427 3.950 0.623; H 0.926 2.384 -1.062; H 2.635 0.769 -0.812; H 3.672 1.484 1.551; H 3.321 -0.196 1.236; H 2.426 0.089 3.351; H 1.886 1.718 3.073; H 0.351 -0.786 2.759; H -1.527 0.536 2.288; C 0.080 -0.321 -1.940; O 0.149 -0.540 -3.067; C 1.196 -1.480 0.209; O 1.914 -2.375 0.334; C -1.440 -1.334 0.133; O -2.251 -2.144 0.214"}}, {"species": "CO", "name": "carbon monoxide", "formula": "CO", "smiles": "[C-]#[O+]", "spin": "singlet"}], "run_times": ["search over shapes, conformers and spins, with the learned potential OrbMol-v2, 3 runs (2 to 29 atoms): 11 to 156 s each on 4 vCPUs (Intel Xeon).", "PBE0-D3(BJ) relaxations and vibrations, in the DFT code, 2 runs (27 to 29 atoms): 1,583 to 1,661 s each on 16 vCPUs (AMD EPYC).", "single points in four functionals, with PBE0's charges and bond orders, in the DFT code, 2 runs (27 to 29 atoms): 313 to 414 s each on 16 vCPUs (AMD EPYC).", "PBE0-D3(BJ) relaxations and vibrations, in the DFT code (2 atoms): 6 s on 4 vCPUs (AMD EPYC).", "single points in four functionals, with PBE0's charges and bond orders, in the DFT code (2 atoms): 9 s on 4 vCPUs (AMD EPYC).", "PBE0 single points without and with spin–orbit coupling, in the DFT code (29 atoms): 28 s on 16 vCPUs (AMD EPYC).", "CCSD(T) in a triple-zeta basis, and MP2 in a quadruple-zeta one, in the DFT code, 2 runs (27 to 29 atoms): 96 to 134 s each on one H200.", "PBE0 single points without and with spin–orbit coupling, in the DFT code (27 atoms): 74 s on 8 vCPUs (AMD EPYC).", "PBE0 single points without and with spin–orbit coupling, in the DFT code (2 atoms): 3 s on 4 vCPUs (AMD EPYC).", "CCSD(T) in a triple-zeta basis, and MP2 in a quadruple-zeta one, in the DFT code (2 atoms): 3 s on 4 vCPUs (AMD EPYC).", "PBE0-D3(BJ) single points of the two unrelaxed fragments, in the DFT code (27 atoms): 96 s on 8 vCPUs (Intel Xeon)."]}